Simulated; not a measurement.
{"formula": "NiFe2O4", "space_group": "Imma", "property": "the gap in a hybrid made for molecules, with unscreened exchange at long range", "method": {"name": "a long-range corrected hybrid, starting from the crystal as relaxed in r²SCAN+U (U = 2.4 eV on Ni and 2.5 eV on Fe)", "program": "dft", "settings": {"hybrid": "LC-wPBE"}, "run_in": "LC-ωPBE", "as_run": ["The DFT code calculated the crystal as relaxed in r²SCAN+U, with no atom moved and in its magnetic order, in LC-ωPBE, which has no exact exchange at short range and 100% at long range, on PBE."], "in_general": "CAM-B3LYP (Yanai et al., 2004) and LC-ωPBE (Vydrov and Scuseria, 2006) lack a crystal's screening. Spin–orbit coupling and zero-point motion are left out. Allowing for those, in our tests CAM-B3LYP's gaps were 1 to 3 eV too wide in semiconductors and main-group oxides, and LC-ωPBE's 4 to 5, reaching 5 and 7 with partly filled d shells. CAM-B3LYP was within about 1 eV in alkali halides and alkaline-earth fluorides. The DFT code gives the levels and the moments. Our own scripts find the band edges, taking levels between the k-mesh's points from a like hybrid of shorter range.", "caveats": ["The real crystal is a cubic inverse spinel, with Ni and Fe mixed on the octahedral sites. This is an ordered model of it, in Imma, whose a and b axes lie at 45° to the cube's."]}, "notes": ["The DFT code calculated the crystal as relaxed in r²SCAN+U, with no atom moved and in its magnetic order, in LC-ωPBE, which has no exact exchange at short range and 100% at long range, on PBE."], "values": {"band_gap_by_LC-ωPBE_in_eV": 7.82}, "structure": {"cell": {"a": 5.931, "b": 5.904, "c": 8.333}, "sites": [["Ni", "4a", 0, 0, 0], ["Fe", "4c", 0.25, 0.25, 0.25], ["Fe", "4e", 0, 0.25, 0.6211], ["O", "8h", 0, 0.0145, 0.2481], ["O", "8i", 0.2411, 0.25, 0.0095]], "relaxed_in": "r²SCAN+U (U = 2.4 eV on Ni and 2.5 eV on Fe)", "starting_structure": "a calculated one from the Materials Project"}, "notes_on_the_results": {"notes": ["Band gap (LC-ωPBE): 7.82 eV, from the top of the valence bands at Γ in the majority spin to the bottom of the conduction bands at Γ in the other. The least direct gap within one spin is 8.42 eV, at Γ. r²SCAN+U's own gap is 1.70 eV, and its least direct gap within one spin is 2.35 eV.", "Moments in LC-ωPBE: Ni 1.67 (1.64 before), Fe1 4.02 (3.96 before), Fe2 3.78 (3.73 before) μB, with a net moment of 2.00 μB per formula unit."]}, "run_times": {"this_calculation": ["LC-ωPBE single point (14 atoms, 48 k-points, spin-polarised): 88 s on 16 vCPUs (Intel Xeon).", "The DFT code, double-range-separated hybrid single point with band energies (14 atoms, 48 k-points, bands at 4 k-points, spin-polarised): 1.7 min on 16 vCPUs (AMD EPYC).", "Together these used 50 vCPU-minutes."]}}